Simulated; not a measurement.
{"formula": "La2InAlO6", "space_group": "P2_1/c", "property": "large polarons", "method": {"name": "r²SCAN, by Fröhlich's model and Feynman's solution of it, from the band masses, the Born charges and the vibrations at Γ", "program": "dft", "known_error": "In our tests on six simple semiconductors and halides, the electrons' coupling lay within 20% of the value that follows from measurements in five (listed by Devreese, arXiv:cond-mat/0004497) and was half of it in CuCl (whose measured phonon we took from memory), and holes, edges of d or f bands and compounds of Pb, Bi or Po weren't tested."}, "notes": ["Spin–orbit coupling is left out. Where an edge is made of the levels of In, other than s levels, it can change that carrier's mass severalfold, and the other values change with the mass.", "Masses are in electron masses, at the polar phonons' energy from each band edge, and α is the Fröhlich coupling. The model leaves out short-range forces, which can trap a carrier whatever its α.", "Here k is in the reciprocal vectors of the cell that is given.", "The remaining notes are on the crystal's structure and ground state.", "The gap in r²SCAN is typically 20 to 30% too narrow, by our tests."], "structure": {"cell": {"a": 5.592, "b": 5.634, "c": 9.676, "beta": 124.88}, "sites": [["La", "4e", 0.2594, 0.0341, 0.7505], ["In", "2a", 0, 0, 0], ["Al", "2d", 0.5, 0, 0.5], ["O", "4e", 0.1815, 0.0205, 0.2649], ["O", "4e", 0.2727, 0.7001, 0.0436], ["O", "4e", 0.3483, 0.2266, 0.0463]], "relaxed_in": "r²SCAN", "starting_structure": "a calculated one from the Alexandria database"}, "values": {"electron_frohlich_coupling": 2.19, "electron_polaron_binding_meV": 148, "electron_polaron_mass_m_e": 1.0, "hole_frohlich_coupling": 3.56, "hole_polaron_binding_meV": 246, "hole_polaron_mass_m_e": 3.8, "mean_longitudinal_polar_phonon_meV": 66}, "ground_state": {"method": "r²SCAN", "program": "dft", "energy_above_hull_meV_per_atom": 37, "magnetic_order": "none"}, "notes_on_the_results": {"notes": ["ε∞ is 4.38 and ε₀ is 23.2, and 1/ε∞ − 1/ε₀, as a mean over directions, is 0.185. The longitudinal polar modes that screen most lie between 38 and 83 meV.", "Electrons, at Γ: the conductivity mass is 0.65, and α uses ⟨√m⟩² = 0.65. Summed over the polar modes, α is 2.19, and with a mean phonon of 66 meV the length √(ħ/2mω) is 9.4 Å. The polaron is bound by 148 meV, and its mass is 1.0.", "Holes, at the zone-boundary point k = (0.5, 0, 0): the conductivity mass is 1.7, and α uses ⟨√m⟩² = 1.7. Summed over the polar modes, α is 3.56, and with a mean phonon of 66 meV the length √(ħ/2mω) is 5.8 Å. The polaron is bound by 246 meV, and its mass is 3.8. So heavy a carrier, with so short a length, may really be a small polaron, which this model doesn't describe. Another valley at the zone-boundary point k = (0.5, 0.5, −0.5), 0.06 eV further from the gap, is left out."]}, "run_times": {"this_property": ["r²SCAN DFPT Γ-point phonons, permittivity and Born charges with their ground state (20 atoms, 36 k-points, further k-points of its own for the field's response): 27 s on 16 vCPUs (AMD EPYC).", "r²SCAN single point with band energies, 2 runs (20 atoms, 36 k-points, bands at 105 k-points): 15 s each on 16 vCPUs (Intel Xeon).", "r²SCAN single point with band energies, 3 runs (20 atoms, 36 k-points, bands at 6 k-points): 12 to 17 s each on 4 vCPUs (Intel Xeon), summing to 46 s.", "Together these used 18 vCPU-minutes."]}}